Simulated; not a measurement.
{"formula": "RbTlHfS3", "space_group": "P2_1/m", "property": "Bader charges", "method": {"name": "r²SCAN+rVV10, with Bader's analysis of the density", "program": "our DFT code", "known_error": "In our tests on over 100 crystals, our DFT code's and VASP's mean charges of an element differed by 0.01 e in the median, and by about 0.3 e at most, in perchlorates, where our DFT code's match a calculation with all the electrons."}, "notes": ["Sites are numbered by element in the order of the structure's list, and are given only where an element's atoms differ by 0.05 e or more.", "A Bader charge is not an oxidation state: in a salt it's usually smaller, and in an alloy it also counts how the atoms share the space.", "Our own script averages the atoms' charges, and gives any maximum of the density on a bond between two like atoms of a non-metal or metalloid to those atoms.", "The values leave out spin–orbit coupling.", "The remaining notes are on the crystal's structure and ground state.", "The gap in r²SCAN+rVV10 is typically 20 to 30% too narrow, by our tests."], "values": {"mean_charges_e": {"Rb": 0.8, "Tl": 0.56, "Hf": 2.25, "S": -1.21}, "charges_of_unlike_sites_e": {"S1": -1.21, "S2": -1.26, "S3": -1.16}, "mean_basin_volumes_Å3": {"Rb": 26.8, "Tl": 28.6, "Hf": 12.6, "S": 29.1}}, "structure": {"cell": {"a": 7.972, "b": 3.778, "c": 10.394, "beta": 97.26}, "sites": [["Rb", "2e", 0.2444, 0.25, 0.4684], ["Tl", "2e", 0.962, 0.25, 0.8535], ["Hf", "2e", 0.5875, 0.25, 0.1639], ["S", "2e", 0.32, 0.25, 0.9831], ["S", "2e", 0.5453, 0.25, 0.718], ["S", "2e", 0.8627, 0.25, 0.2988]], "relaxed_in": "r²SCAN+rVV10", "starting_structure": "a calculated one from the Open Quantum Materials Database"}, "ground_state": {"method": "r²SCAN+rVV10", "program": "our DFT code", "energy_above_hull_meV_per_atom": 4, "magnetic_order": "none"}, "run_times": {"this_property": ["Our DFT code, r²SCAN+rVV10 single point with Bader charges (12 atoms, 120 k-points): 17 s on 16 vCPUs (Intel Xeon)."]}}